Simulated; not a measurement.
{"molecule": "SnH", "what": "The cross section and rate for the ionisation of tin monohydride by electrons, with its polarisability, in the gas", "formula": "HSn", "about": "Each species is calculated as one molecule in vacuum, in its lowest form found. Molecules are chosen to fill series, and some have never been made.", "series": ["The ions of MH, in the gas", "The ions of SnX, in the gas", "The ions of SnHₙ, in the gas", "The ions of SnHMeₙ, in the gas", "The ions of SnHEtₙ, in the gas", "The ions of SnHFₙ, in the gas", "The ions of SnHClₙ, in the gas", "The ions of SnHBrₙ, in the gas", "The ions of SnHIₙ, in the gas", "The ions of SnH(NH2)ₙ, in the gas", "The ions of SnH(NMe2)ₙ, in the gas", "The ions of SnH(OH)ₙ, in the gas", "The ions of SnH(OMe)ₙ, in the gas"], "method": {"structure": "The lowest form found of the neutral, a doublet, from starts that the learned potential OrbMol-v2 proposed. It was relaxed in ωB97X-D3(BJ), in PySCF.", "cross_section": "The binary-encounter-Bethe (BEB) model of Kim and Rudd (Phys. Rev. A 50, 3954), a formula with no fitted constant, on the binding and kinetic energies of Hartree–Fock orbitals from PySCF 2.15.1. Those are in def2-TZVP. The level with the largest share (95%) of the orbital that ωB97X-D3(BJ)'s ion lacks is moved to ωB97M-V's vertical ionisation energy, as is any that lies above that, and the others keep Hartree–Fock's energies, which are often too deep. The rates depend strongly on those levels, so they're rougher than the peak. It's the total over all the ions that a collision gives, but leaves out excitation followed by autoionisation. Orbitals of like energies are listed together. Atoms beyond Ne have that basis uncontracted, and SBKJC core potentials, after Huo and Kim (Chem. Phys. Lett. 319, 576). Ionisation from those cores is left out.", "on_G₀W₀'s_levels": "The same sum, on ωB97X-D3(BJ)'s orbitals in that basis, with their binding energies from PySCF's G₀W₀ (density-fitted, by analytic continuation), and with no level moved. Each estimates a band of the photoelectron spectrum, without spin–orbit coupling, though beyond about 20 eV a real band often breaks up into satellites. Levels that DFT puts deeper than 40 eV only keep DFT's energies, and are marked so. A level's make-up is Löwdin's, in the free atoms' orbitals. Each spin has levels of its own, which only roughly stand for the ion's multiplets.", "dipole_and_polarisability": "ωB97M-V without its VV10 term, in PySCF, with all electrons in x2c-TZVPPall and diffuse functions. The polarisability is the electronic part alone, from the dipole in small static fields."}, "checks_against_measurements": ["On 13 measured peak cross sections of main-group molecules (etchants, CO2 and halides of Si, Ga, Ge and Sn), BEB on Hartree–Fock's levels is off by a mean of 1.54 Å² (20.6%), and it misses the limits that were set beforehand (20% in values, 50% in their differences, and 85% of those with the right sign). Its mean signed error is -9.8%, and its largest is 3.71 Å². Its differences between related molecules are 38% off, and 10 of the 11 that are clearly not zero have the right sign. On those 13, BEB on G₀W₀'s levels is off by 22.7%, and misses the limits too. On 7 more (alcohols, oxides of nitrogen and C2H2), which are too few to judge, the two are off by 12.5% and 20.6%, or 16.1% and 19.5% with a rough value for SiMe4.", "The rates, and the cross sections away from the peak, aren't checked.", "On 240 measured photoelectron bands up to 20 eV, of 50 small closed-shell molecules with no metal (matched in order), G₀W₀ is off by a mean of 0.24 eV (1.6%) and at most 1.0 eV, which passes the limit of 3% that was set beforehand. On 58 measured first bands of closed shells, many with heavy atoms, G₀W₀ is off by a mean of 0.15 eV (1.3%) and at most 0.5 eV, which passes the limit of 3% that was set beforehand. Radicals' aren't checked.", "On 16 measured polarisabilities (of hydrides, halides, three metallocenes and OsO4), ωB97M-V is off by a mean of 0.31 Å³ (3.6%), which passes the limit of 6% that was set beforehand, as do its trends. It had no case like this one, so this counts as unchecked."], "vertical_ionisation_energy_eV": {"ωB97M-V": 7.27, "PBE0-D3(BJ)": 7.35, "r²SCAN-D4": 7.46, "B2GP-PLYP-D3(BJ)": 7.26, "CCSD(T)": 7.3}, "Hartree–Fock_orbitals_[binding_eV,kinetic_eV,electrons]": [[7.2, 7.8, 1, "moved to the ionisation energy"], [9.3, 9.9, 1], [9.7, 10.4, 1], [15.1, 8.2, 1], [16.4, 7.4, 1]], "BEB_cross_section_Å²": {"8 eV": 0.211, "10 eV": 0.902, "12 eV": 1.86, "15 eV": 2.96, "20 eV": 4.36, "30 eV": 5.61, "50 eV": 5.85, "70 eV": 5.44, "100 eV": 4.75, "200 eV": 3.25, "500 eV": 1.7, "1000 eV": 0.986}, "its_peak": {"eV": 42, "Å²": 5.91}, "BEB_rate_coefficient_for_Maxwellian_electrons_m³_per_s": {"kT = 2 eV": {"value": 9.9e-16, "with_the_methods'_highest_and_lowest_ionisation_energies": [8.9e-16, 9.9e-16]}, "kT = 3 eV": {"value": 4.8e-15, "with_the_methods'_highest_and_lowest_ionisation_energies": [4.5e-15, 4.9e-15]}, "kT = 5 eV": {"value": 2e-14, "with_the_methods'_highest_and_lowest_ionisation_energies": [1.9e-14, 2e-14]}, "kT = 10 eV": {"value": 6.7e-14, "with_the_methods'_highest_and_lowest_ionisation_energies": [6.5e-14, 6.7e-14]}}, "on_G₀W₀'s_levels": {"G₀W₀_levels_[binding_eV,kinetic_eV,electrons,make-up]": [[7.2, 8.0, 1, "98% Sn 5p"], [9.5, 10.5, 1, "44% Sn 5p, 30% H 1s"], [9.8, 10.8, 1, "44% Sn 5p, 35% H 1s"], [14.6, 7.9, 1, "68% Sn 5s, 29% H 1s"], [15.3, 7.5, 1, "75% Sn 5s, 23% H 1s"]], "BEB_cross_section_Å²": {"8 eV": 0.248, "10 eV": 0.905, "12 eV": 1.84, "15 eV": 2.94, "20 eV": 4.4, "30 eV": 5.68, "50 eV": 5.92, "70 eV": 5.51, "100 eV": 4.81, "200 eV": 3.29, "500 eV": 1.72, "1000 eV": 0.998}, "its_peak": {"eV": 42, "Å²": 5.98}, "BEB_rate_coefficient_for_Maxwellian_electrons_m³_per_s": {"kT = 2 eV": 1e-15, "kT = 3 eV": 4.9e-15, "kT = 5 eV": 2e-14, "kT = 10 eV": 6.7e-14}, "agreement": "Its first level, at 7.17 eV, is within 1% of ωB97M-V's vertical ionisation energy without its spin–orbit shift. Its peak is 1% above that on Hartree–Fock's levels, and its rate at kT = 3 eV is 1% above theirs."}, "in_ωB97M-V": {"dipole_moment_D": 0.53, "mean_polarisability_Å³": 8.5}, "atoms_in_ωB97X-D3(BJ)_Å": "Sn 0.000 0.000 0.000; H -0.100 0.946 1.490", "run_times": ["ωB97X-D3(BJ) relaxations of a neutral species, with its vibrations, and its single points in four functionals and with spin–orbit coupling, and its ions at that structure, its Hartree–Fock orbitals and its dipole in small fields, in PySCF (2 atoms): 66 s on 4 vCPUs (AMD EPYC).", "ωB97X-D3(BJ) single points of a neutral and its cation, with the neutral's Hartree–Fock orbitals and G0W0 levels, in PySCF (2 atoms): 20 s on 4 vCPUs (Intel Xeon)."]}